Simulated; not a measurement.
{"formula": "Rh2NiSb", "space_group": "Pmmn", "property": "magnetocrystalline anisotropy and orbital moments", "method": {"name": "r²SCAN with spin–orbit coupling, in the projected form, by second variation, summed by tetrahedra", "program": "dft", "known_error": "On 20 ferromagnetic metals in our tests, given their measured structures and orders, it had the measured easy direction for 16 and the anisotropy constant within a factor of two for 10, but another order can reverse its sign. r²SCAN has no unique form for spins that can tilt. On 60 random magnets with small cells, in the DFT code but with smearing, older PAW data and coarser k-meshes, the spin–orbit part in its multicollinear form, which we trust less, differed from the projected form's by a median of 21%, and had the other sign for 6. In the projected form, second variation came within 10% of self-consistent runs for 56 of the 58 of those that had both."}, "notes": ["The anisotropy is for 0 K, and includes the dipolar energy. We haven't tested the orbital moments against measurements.", "The remaining notes are on the crystal's structure and ground state.", "r²SCAN can give a metal moments that are too large, or that the real one lacks, and can choose the wrong order."], "caution": "Some of these results are doubtful; see the notes after them.", "values": {"anisotropy_constant_MJ_per_m3": 0.099, "anisotropy_energy_meV_per_magnetic_atom": 0.036, "easy_axis": "c", "hard_axis": "b", "direction_is_clear_of_the_k_point_error": true, "spin_magnetisation_T": 0.2, "orbital_moments_μB": {"spins along c": {"Rh": 0.01, "Ni": 0.055}, "spins along a": {"Rh": 0.007, "Ni": 0.053}}}, "structure": {"origin_choice": 2, "cell": {"a": 4.425, "b": 5.716, "c": 4.565}, "sites": [["Rh", "4e", 0.25, 0.5035, 0.2049], ["Ni", "2a", 0.25, 0.25, 0.7138], ["Sb", "2b", 0.25, 0.75, 0.7035]], "relaxed_in": "r²SCAN", "starting_structure": "a calculated one from the Alexandria database"}, "ground_state": {"method": "r²SCAN", "program": "dft", "energy_above_hull_meV_per_atom": 53, "magnetic_order": "ferromagnetic", "kind_of_order_is_decided_in_this_method": false}, "notes_on_the_results": {"notes": ["Spin–orbit coupling is added to the collinear state by second variation. In r²SCAN the spin moments within atomic spheres are Rh 0.18, Ni 0.70 μB.", "The easiest direction is c. Spins along a cost 0.0357 meV per magnetic atom more, and along b, the hardest, 0.3981. The barrier between the first two is K = 0.099 MJ/m³, to within about 0.024 from the k-points and how they are summed.", "In meV per magnetic atom, the energy along a less that along c is made of +0.0336 from spin–orbit coupling in second variation with smearing, +0.0022 from removing the smearing and −0.0001 from the dipolar fields between the atoms (without a sample's shape). Half the change in each element's spin–orbit energy is Rh +0.1220, Ni −0.1165, Sb +0.0294. That splits what two elements cause together equally between them, and would add up to the first part if second order were exact.", "Orbital moments are means over a site's atoms, projected on orthogonalised (Löwdin) atomic orbitals, in second variation, and positive where parallel to the atom's spin.", "The anisotropy field 2|K|/M would be 1.27 T and the hardness 1.80, but no field, magnetic hardness or energy product is given as a value where μ₀M is under 0.2 T.", "The elements' parts nearly cancel, so second variation may be far off a self-consistent result.", "The dipolar part is summed over the spin density of the run without spin–orbit coupling. It leaves out each atom's field on itself, taking an atom to be all the points that lie nearest to it.", "In its projected form, r²SCAN sees the spin density only along the direction that is being tested, so a tilt of the spins away from that direction has no exchange field.", "The finest k-mesh has 10,800 points. The directions' energies are summed on it by tetrahedra, which have no smearing but converge more slowly with the k-mesh. The density, the spin and orbital moments and the elements' shares have a Gaussian smearing of 0.1 eV. The PAW data and the cutoff, of 528 eV, are the defaults of the DFT code.", "The remaining notes are on the crystal's structure and ground state.", "Another structure of this formula, one from Alexandria in space group I4/mmm, lies 29 meV per atom below the crystal.", "The magnetic order is undecided, since the lowest states are too close to rank with confidence."]}, "run_times": {"this_property": ["r²SCAN single point (8 atoms, 400 k-points, spin-polarised): 19 s on 8 vCPUs (Intel Xeon).", "NumPy and SciPy, dipolar sum over the spin density: 2 s on 8 vCPUs (Intel Xeon).", "r²SCAN single point with force-theorem magnetic anisotropy, continued from the converged state, 2 runs (8 atoms, 400 k-points, spin-polarised): 1.9 min (3,200-point k-mesh for the non-self-consistent bands) and 4.2 min (10,800-point k-mesh for the non-self-consistent bands) on 8 vCPUs (Intel Xeon).", "Together these used 52 vCPU-minutes."]}}